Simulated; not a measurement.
{"formula": "NaMnNpBr6", "space_group": "P-31c", "property": "effective masses", "method": {"name": "r²SCAN+U+rVV10 without spin–orbit coupling or phonons, as the bare bands' conductivity masses, averaged over each edge's carriers at 300 K", "program": "The DFT code and BoltzTraP2 26.3.1"}, "notes": ["A carrier's mass is the harmonic mean over directions.", "The distance to the next band is the least at one k-point, among the states within 0.1 eV of the edge.", "The masses are averaged over magnetic domains.", "The moments are held in their order, which a real crystal may have lost at 300 K. Another order, even of nearly the same energy, can halve or double a heavy mass.", "Values are capped at 50 mₑ. A heavier mass is only rough, and the interpolation's noise can make it far too light.", "These masses can depend strongly on the U, and with the same U two codes differed by a quarter in one of our tests. Real carriers in such a crystal may hop as small polarons, which are left out.", "In reality an actinide's 5f bands are much changed by spin–orbit coupling and by correlation, which are left out, so the figures for any edge that is made of them are only a rough guide.", "The remaining notes are on the crystal's structure and ground state.", "A partly filled 5f shell has several states in r²SCAN, and a calculation can end in one that is up to 0.1 eV per atom above the lowest, with another gap and another ranking of the magnetic orders.", "The ground state's moments on neptunium are the spins alone, without the orbital moments that spin–orbit coupling brings. The real moments on neptunium, and their order, may be quite different, or they may vanish.", "r²SCAN puts the filled 5f levels of neptunium too high and the empty ones too low, so the real gap may be much wider than r²SCAN's, as it was by 1.5 to 2 eV in our tests of three dioxides.", "r²SCAN+U+rVV10 can choose the wrong magnetic order, or give one to a crystal that really has none."], "caution": "Some of these results are doubtful; see the notes after them.", "structure": {"cell": {"a": 7.081, "c": 12.82}, "sites": [["Na", "2b", 0, 0, 0], ["Mn", "2c", "1/3", "2/3", 0.25], ["Np", "2d", "2/3", "1/3", 0.25], ["Br", "12i", 0.0217, 0.3594, 0.127]], "relaxed_in": "r²SCAN+U+rVV10 (U = 1.7 eV on Mn)", "starting_structure": "a calculated one from the Alexandria database"}, "values": {"electron_mass_mₑ": "over 50", "electron_masses_by_direction_mₑ": {"in the ab plane": "over 50", "along c": "over 50"}, "electron_density_of_states_mass_mₑ": 23, "effective_density_of_conduction_states_at_300_K_per_cm3": 2.8e+21, "distance_to_the_next_conduction_band_of_its_spin_eV": 0.0, "hole_mass_mₑ": 46, "hole_masses_by_direction_mₑ": {"in the ab plane": "over 50", "along c": 35}, "hole_density_of_states_mass_mₑ": 14, "effective_density_of_valence_states_at_300_K_per_cm3": 1.3e+21, "distance_to_the_next_valence_band_of_its_spin_eV": 0.0}, "ground_state": {"method": "r²SCAN+U+rVV10", "program": "dft", "energy_above_hull_meV_per_atom": 49, "magnetic_order": "antiferromagnetic"}, "notes_on_the_results": {"notes": ["Electrons: 320 mₑ in the ab plane and 1200 along c, with a harmonic mean of 420. Their density-of-states mass, with all bands and valleys, is 23.3 mₑ. At the edge's own wavevector, the next band of its spin lies 0.01 eV higher. Among the states within 0.1 eV of the edge, that vertical distance falls to zero.", "Holes: 55 mₑ in the ab plane and 35.2 along c, with a harmonic mean of 46.4. Their density-of-states mass, with all bands and valleys, is 14.2 mₑ. At the edge's own wavevector, the next band of its spin lies 0.03 eV lower. Among the states within 0.1 eV of the edge, that vertical distance falls to zero.", "The gap of these bands, 1.92 eV, is well under HSE06's, 3.80, so their edges may be other states than the real ones, or have other shapes.", "The magnetic cell is twice as large as the crystal's primitive cell. That folds the bands, so the next band can be the same one, brought from another wavevector.", "The interpolation failed our checks on a uniform k-mesh of 54 points, so these masses are from one of 144, with any finer points near the band edges.", "The remaining notes are on the crystal's structure and ground state.", "In its magnetic order, a distortion strains the crystal by up to 0.4% and shifts atoms by up to 0.02 Å, which is averaged out in the structure that is given."], "on_the_method": {"known_error": "We have no test on magnets or on bands as narrow as its electrons' and holes', whose masses depend strongly on the functional and the U, and whose real carriers often hop as small polarons."}}, "run_times": {"this_property": ["r²SCAN+U+rVV10 single point with band energies, 14 runs (36 atoms, 45 k-points, spin-polarised): from 12 min (bands at 1 k-point) to 30 min (bands at 160 k-points) on 16 vCPUs, summing to 4.9 h.", "BoltzTraP2, band interpolation and Boltzmann transport, 2 runs (36 atoms, 28 bands): 4 s (152 irreducible k-points) and 6 s (20 irreducible k-points) on 4 vCPUs (AMD EPYC).", "Together these used 79 vCPU-hours."]}}